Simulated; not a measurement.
{"formula": "AlAsS4", "space_group": "P-42c", "property": "spin–orbit splittings at the band edges", "method": {"name": "r²SCAN with spin–orbit coupling", "program": "dft", "known_error": "In our tests on 11 semiconductors with no atom heavier than tellurium, r²SCAN's split-off energies were typically 5% under the measured ones (in Carrier and Wei, arXiv:cond-mat/0403409), while its gaps are usually too narrow, and its spin splittings have had only one test against measurement (Sakano et al., arXiv:1205.3005)."}, "notes": ["The bands, and so the gap, were made self-consistent with spin–orbit coupling, with no atom moved.", "The remaining notes are on the crystal's structure and ground state.", "The gap in r²SCAN+rVV10 is typically 20 to 30% too narrow, by our tests."], "structure": {"cell": {"a": 5.874, "c": 8.735}, "sites": [["Al", "2a", 0, 0, 0.25], ["As", "2b", 0.5, 0, 0.25], ["S", "8n", 0.205, 0.2611, 0.6166]], "relaxed_in": "r²SCAN+rVV10", "starting_structure": "a guess, made by putting other elements into another crystal's structure, and relaxing or resizing it with learned potentials"}, "values": {"r²SCAN_gap_without_the_coupling_eV": 2.28, "r²SCAN_gap_with_the_coupling_eV": 2.28, "valence_top_at": "M", "conduction_bottom_at": "Γ", "valence_spin_splitting_meV": 0, "valence_spin_splitting_coefficient_α_eV_Å": "under 0.05", "conduction_spin_splitting_meV": 0, "conduction_spin_splitting_coefficient_α_eV_Å": "under 0.05"}, "ground_state": {"method": "r²SCAN+rVV10", "program": "dft", "energy_above_hull_meV_per_atom": 87, "magnetic_order": "none"}, "notes_on_the_results": {"notes": ["Without the coupling, neither edge is a threefold level that lies clear of the other bands, so no split-off energy is given.", "Spins at the valence edge: the band's two branches lie within 1 meV of each other. Near M they have no splitting that is linear in k, or one with a coefficient under 0.05 eV Å.", "Spins at the conduction edge: the band's two branches lie within 1 meV of each other. Near Γ they have no splitting that is linear in k, or one with a coefficient under 0.05 eV Å."]}, "run_times": {"this_property": ["r²SCAN single point, 2 runs (12 atoms): 11 s (150 k-points) and 15 s (36 k-points) on 4 vCPUs.", "r²SCAN single point with band energies (12 atoms, 36 k-points, bands at 65 k-points): 9 s on 16 vCPUs (Intel Xeon).", "r²SCAN single point with band energies (12 atoms, 36 k-points, bands at 22 k-points): 11 s on 4 vCPUs (AMD EPYC).", "r²SCAN+SOC single point with band energies (12 atoms, 36 k-points, with a search for the band edges over many further k-points): 23 s on 16 vCPUs (AMD EPYC).", "Together these used 11 vCPU-minutes."]}}